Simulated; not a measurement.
{"formula": "Ru2Rh5Pt2", "space_group": "P-1", "property": "electric field gradients and quadrupole couplings", "method": {"name": "r²SCAN", "program": "dft", "known_error": "These runs use's own PAW data, which differ from the ground state's."}, "notes": ["The gradients are for atoms at rest. Vzz is the tensor's principal value of largest size. A coupling is the size of eQVzz/h, for the isotope's tabulated quadrupole moment Q (Stone, IAEA, INDC(NDS)-0833, 2021). A site's number counts its element's sites in the structure's order.", "Spin–orbit coupling is left out, which can move the gradients at and beside Pt. In our tests it moved some heavy elements' by next to nothing, and Bi's in Bi₂Se₃ by over half.", "We haven't compared a gradient at Pt with measurement, so the known error doesn't cover it."], "caution": "Some of these results are doubtful; see the notes after them.", "values": {"sites": {"Ru": {"Vzz_1e21_V_per_m2": 1.52, "asymmetry": 0.66, "isotope": "101Ru", "quadrupole_coupling_size_MHz": 16.9, "highest_NQR_line_MHz": 4.73}, "Rh1": {"Vzz_1e21_V_per_m2": -0.94, "asymmetry": 0.19}, "Rh2": {"Vzz_1e21_V_per_m2": -0.99, "asymmetry": 0.18}, "Rh3": {"Vzz_1e21_V_per_m2": -0.98, "asymmetry": 0.79}, "Pt": {"Vzz_1e21_V_per_m2": 1.07, "asymmetry": 0.87, "Vzz_axis": "at 33° to its shortest bond (to Rh)"}}}, "structure": {"cell": {"a": 4.678, "b": 4.689, "c": 6.059, "alpha": 74.9, "beta": 82.55, "gamma": 80.36}, "sites": [["Ru", "2i", 0.4462, 0.2248, 0.1096], ["Rh", "1a", 0, 0, 0], ["Rh", "2i", 0.1126, 0.56, 0.7855], ["Rh", "2i", 0.2266, 0.1054, 0.5563], ["Pt", "2i", 0.3298, 0.6678, 0.3305]], "relaxed_in": "r²SCAN", "starting_structure": "a calculated one from the Alexandria database"}, "ground_state": {"method": "r²SCAN", "program": "dft", "energy_above_hull_meV_per_atom": 24, "magnetic_order": "none"}, "notes_on_the_results": {"notes": ["At Pt, a coarser mesh of k-points changes the gradient by 10%.", "By Löwdin's projections in the DFT code, Pt's d orbitals hold 8.83 electrons, and dxy + dx²−y² − (dxz + dyz)/2 − dz² is +0.03, with z along the axis of Vzz. These counts move charge from anions to cations, so they compare only between sites with like neighbours, and to about 0.03 electron. A positive imbalance makes Vzz more positive, but uneven p orbitals, which aren't counted, often outweigh it.", "The gradient at Pt is what is left of large parts that cancel.", "At Ru, Rh1, Rh2 and Rh3, a coarser mesh of k-points may change the gradient by up to a quarter, or by 0.04 × 10²¹ V/m² where it is small.", "Where the asymmetry is near 1, Vzz's sign and axis say little."]}, "run_times": {"this_property": ["r²SCAN single point with electric field gradients (9 atoms, 3,528 k-points): 63 s on 16 vCPUs (Intel Xeon).", "r²SCAN single point with electric field gradients on a coarser k-mesh as a check (9 atoms, 1,568 k-points): 52 s on 16 vCPUs (Intel Xeon).", "r²SCAN single point (9 atoms, 756 k-points): 32 s on 16 vCPUs (AMD EPYC).", "Together these used 39 vCPU-minutes."]}}